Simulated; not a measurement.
{"formula": "K2InVBr6", "space_group": "P-1", "property": "relaxed structure and formation energy", "method": {"name": "r²SCAN+U+rVV10 (U = 1 eV on V)", "program": "dft", "known_error": "On oxides and halides with a U in our tests, it missed measured formation enthalpies by 0.03 eV per atom and volumes by 2% on average. Its competing phases and elements may have used any of our builds. Put on one zero, their energies agreed within 0.13 meV per atom in nine of ten, but about one magnetic run in fifty ended in another state."}, "notes": ["A learned potential took the relaxation's first steps, and DFT finished it. No distortion of lower symmetry was looked for, except any that an order of spins or orbitals brings, so the crystal may be unstable against one.", "The hull is built from a list of measured and predicted phases of these elements, in the same method. Most of those were relaxed by a learned potential and then loosely by DFT, which in a few left the potential's cell as it was.", "The energies of the metals with a U, and of O₂, F₂ and Cl₂, each have a shift that is fitted to measured formation enthalpies.", "A label such as Br1 counts that element's sites, in the structure's order.", "The formation energy is relative to bcc K, fcc In, V's fitted energy and solid Br₂.", "Our list of phases has no other structure of this formula, so none was compared.", "Its gap is called direct or indirect in the zone of the magnetic cell, which is twice as large as the crystal's primitive cell and folds its bands.", "In our tests on five chlorides and bromides, the gap in r²SCAN with a U was up to 1.5 eV too narrow.", "r²SCAN+U+rVV10 can choose the wrong magnetic order, or give one to a crystal that really has none.", "With a U, an order of the d orbitals can distort a crystal far more than it really does."], "caution": "Some of these results are doubtful; see the notes after them.", "structure": {"cell": {"a": 7.178, "b": 7.531, "c": 7.838, "alpha": 93.64, "beta": 116.57, "gamma": 116.34}, "sites": [["K", "2i", 0.465, 0.2216, 0.7254], ["In", "1a", 0, 0, 0], ["V", "1g", 0, 0.5, 0.5], ["Br", "2i", 0.0602, 0.7898, 0.3288], ["Br", "2i", 0.1668, 0.3645, 0.339], ["Br", "2i", 0.4347, 0.7505, 0.8118]], "relaxed_in": "r²SCAN+U+rVV10 (U = 1 eV on V)", "before_relaxation": {"source": "a calculated one from the Alexandria database", "space_group": "R3", "cell": {"a": 7.892, "c": 19.496}, "sites": [["K", "3a", 0, 0, 0], ["K", "3a", 0, 0, 0.4913], ["In", "3a", 0, 0, 0.2172], ["V", "3a", 0, 0, 0.7107], ["Br", "9b", 0.0397, 0.4312, 0.4511], ["Br", "9b", 0.0977, 0.7175, 0.2989]]}}, "values": {"formation_energy_eV_per_atom": -1.334, "energy_above_hull_meV_per_atom": 122, "band_gap_eV": 0.3, "gap_is_direct": false, "least_direct_gap_eV": 0.31, "density_g_per_cm3": 3.74, "volume_Å3_per_atom": 32.1, "magnetic_order": "antiferromagnetic", "kind_of_order_is_decided_in_this_method": true, "net_moment_μB_per_formula_unit": 0.0, "dimensions_of_bonding": 3, "is_polar": false, "nearest_neighbours_Å": {"V–Br": 2.52, "In–Br": 3.06, "K–Br": 3.31}, "neighbours": {"K": "8 Br (7 at 3.31 to 3.65 and 1 at 4.12 Å) [2 more Br at 4.50 to 4.58 Å]", "In": "6 Br (2 at 3.06, 2 at 3.08 and 2 at 3.11 Å) [InBr₆ octahedron, angles 79 to 101°]", "V": "6 Br (2 at 2.52, 2 at 2.58 and 2 at 2.61 Å) [VBr₆ octahedron]", "Br1": "1 V at 2.61 Å, 1 In at 3.08 Å and 3 K (1 at 3.31, 1 at 3.56 and 1 at 3.65 Å)", "Br2": "1 V at 2.52 Å, 1 In at 3.06 Å and 2 K at 3.32 and 3.40 Å", "Br3": "1 V at 2.58 Å, 1 In at 3.11 Å and 3 K (1 at 3.34, 1 at 3.58 and 1 at 4.12 Å)"}, "lowest_mixture_of_other_formulas": [{"formula": "KInBr3", "space_group": "P-3", "share_of_atoms": 0.5, "formation_energy_eV_per_atom": -1.383, "structure_is_from": "the Materials Project"}, {"formula": "KVBr3", "space_group": "Pnma", "share_of_atoms": 0.5, "formation_energy_eV_per_atom": -1.528, "structure_is_by_analogy": true}], "energy_above_that_mixture_meV_per_atom": 122}, "notes_on_the_results": {"notes": ["The crystal's relaxation began in space group R3 with 10 atoms in the primitive cell, and didn't keep that symmetry.", "Through its 6 Br, In shares corners with 6 V. Through its 6 Br, V shares corners with 6 In. That count leaves out K.", "Occupations of the d shells' natural orbitals, out of 1 for each spin, with U = 1 eV on V: V, majority 0.99 × 2, 0.41, 0.26, 0.20 and minority 0.23, 0.21, 0.08, 0.05 × 2.", "The electrons with a U may settle in several states, and this is the lowest that a search found in this cell. The orbitals with a U have less symmetry than the starting structure, and the atoms were free to follow."]}, "run_times": {"relaxation_and_ground_state": ["The learned potential PET-OMat, first guess at the structure, which DFT may not use (10 atoms): 6 s on 4 vCPUs (AMD EPYC).", "r²SCAN+U+rVV10 single point (10 atoms, 3×3×3 k-mesh, spin-polarised): 2.0 min on 4 vCPUs (Intel Xeon).", "r²SCAN+U+rVV10 search for the lowest filling of the orbitals, 3 runs (spin-polarised, light settings): from 3.3 min (20 atoms, 4 k-points) to 9.8 min (10 atoms, 2×2×2 k-mesh) on 4 vCPUs (Intel Xeon), summing to 19 min.", "r²SCAN+U+rVV10 single point, 3 runs (10 atoms, 3×3×3 k-mesh, spin-polarised): 14 to 69 s each on 4 vCPUs (Intel Xeon), summing to 2.5 min.", "r²SCAN+U+rVV10 single point, 21 runs: from 7 s (10 atoms, 4×4×4 k-mesh, light settings) to 51 s (10 atoms, 192 k-points, spin-polarised) on 16 vCPUs, summing to 8.7 min.", "r²SCAN+U+rVV10 relaxation, 6 runs (spin-polarised): from 33 s (10 atoms, 144 k-points, 2 steps) to 2.7 min (10 atoms, 4×4×4 k-mesh, 14 steps) on 16 vCPUs, summing to 7.6 min.", "r²SCAN+U+rVV10 single point with band energies, 2 runs (20 atoms, 72 k-points, spin-polarised): 41 s (bands at 141 k-points) and 62 s (bands at 38 k-points) on 16 vCPUs.", "Together these used 6.4 vCPU-hours."]}}